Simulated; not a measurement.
{"formula": "Ni2AuGe4", "space_group": "R-3m", "property": "electron–phonon coupling and superconductivity", "method": {"name": "Harmonic phonons and their coupling to the electrons by linear response in PBEsol, with spin–orbit coupling, and then the isotropic Eliashberg equations, with an assumed μ* of 0.13, the conventional value (arXiv:cond-mat/9604124), which we take at the phonons' root mean square energy", "program": "dft", "known_error": "In our tests on 11 heavy superconductors it gave 0.4 to 3.4 times the measured transition temperatures, and typically 0.8 times."}, "notes": ["The mesh of phonons stands for a supercell 12 Å wide. The electrons' smearing of 0.4 eV, with which the phonons were calculated, can hide a weak charge-density wave. For the sums over the Fermi surface, the phonons and their coupling were interpolated onto a much denser mesh.", "In our test, V and two compounds of Ni got three to five times their measured transitions, and other crystals that are rich in V, Cr or Ni may too.", "A transition temperature of zero means that none was found down to 0.1 K.", "Our own script gets the gap at 0 K, which is Δ and not 2Δ, from the isotropic transition by Mitrović's fit, the coherence length from that gap, and the penetration depth from λ and the plasma energy, as means over directions for a crystal without defects.", "It's in PBEsol since we don't run r²SCAN's linear response with spin–orbit coupling."], "caution": "Some of these results are doubtful; see the notes after them.", "structure": {"cell": {"a": 3.897, "c": 25.288}, "sites": [["Ni", "6c", 0, 0, 0.1025], ["Au", "3a", 0, 0, 0], ["Ge", "6c", 0, 0, 0.1984], ["Ge", "6c", 0, 0, 0.395]], "relaxed_in": "r²SCAN", "starting_structure": "a calculated one from the Alexandria database"}, "values": {"electron_phonon_coupling_lambda": 0.39, "lambda_by_the_element_that_moves": {"Ni": 0.09, "Au": 0.09, "Ge": 0.21}, "three_lowest_branches_share_of_lambda_percent": 30, "most_strongly_coupled_share_of_the_zone_that_gives_half_of_lambda_percent": 38, "superconducting_temperature_K": 0.16, "superconducting_temperature_at_other_mu_star_K": {"0.10": 0.42, "0.16": 0}, "superconducting_temperature_anisotropic_K": 0.39, "superconducting_temperature_by_mcmillans_formula_K": 0.2, "superconducting_temperature_by_allen_and_dynes_formula_K": 0.2, "superconducting_gap_meV": 0.025, "london_penetration_depth_nm": 41, "coherence_length_nm": 4500, "sommerfeld_coefficient_with_phonon_enhancement_mJ_per_K2_per_mol_of_formula_units": 7.9, "states_of_both_spins_at_fermi_level_per_eV_per_atom": 0.35, "plasma_energy_eV": 5.7, "root_mean_square_fermi_speed_1e6_m_per_s": 0.75, "coupling_weighted_logarithmic_mean_phonon_energy_meV": 12, "coupling_weighted_root_mean_square_phonon_energy_meV": 16, "lambda_times_mean_square_phonon_energy_meV2": 100, "phonon_energy_below_which_half_of_lambda_lies_meV": 13, "highest_phonon_energy_meV": 33}, "ground_state": {"method": "r²SCAN", "program": "dft", "energy_above_hull_meV_per_atom": 26, "magnetic_order": "none"}, "notes_on_the_results": {"notes": ["The values aren't for the structure given, but for the one to which it relaxes again in PBEsol without spin–orbit coupling, where its volume is 1.0% smaller.", "The anisotropic transition temperature is from equations that let the gap vary over the Fermi surface, and follow the density of states away from the Fermi level. At a quarter of that temperature, the middle 90% of the states at the Fermi level have gaps of 0.016 to 0.084 meV, a spread of 149% of their mean. With a transition under 1 K, that spread is unsure, and isn't among the values.", "With an eighth of the points on the mesh for the Fermi surface, λ comes out within 1%, and the transition within 0.1 K. The full mesh's density of states is within 3% of the converged one. The phonons' own mesh wasn't refined. At q = (0, 0, 1.5) and q = (0.5, 0, 0.5) in the reciprocal axes of the cell that is given, where a distortion would double the primitive cell, the phonons are merely interpolated, so an instability there could be missed."]}, "run_times": {"this_property": ["PBEsol single point, 2 runs (7 atoms): 6 s (100 k-points) and 14 s (968 k-points) on 4 vCPUs (Intel Xeon).", "PBEsol relaxation (7 atoms, 432 k-points, 5 steps): 19 s on 4 vCPUs (Intel Xeon).", "PBEsol+SOC DFPT electron–phonon coupling with its ground state, Boltzmann resistivity and Eliashberg equations (7 atoms, 432 k-points, 16-point q-mesh, 8,192-point fine k- and q-mesh): 30 min on 60 vCPUs (Intel Xeon).", "Together these used 30 vCPU-hours."]}}